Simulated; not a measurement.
{"formula": "Cs2LiBiF6", "space_group": "Fm-3m", "property": "orbital make-up of the electronic states", "method": {"name": "r²SCAN, with Löwdin's projections of the states", "program": "our DFT code", "known_error": "In our tests on 61 crystals, our DFT code and VASP agreed within 0.05 eV on a centre and 1 point on a share nine times in ten, but another choice of orbitals often changes a share by 10 to 60% of itself, and typically moves a centre by 0.1 eV, or by 0.3 for an early metal's d and 0.7 for a metal's p."}, "notes": ["Our DFT code projects the states on free atoms' orbitals, made orthogonal by Löwdin's method, and our own script averages over energy, so counts and shares are approximate.", "A shell's centre is the mean energy of the middle 80% of its filled states, over all its element's atoms, and its marks are the means around their 10% and 90% points. Its count includes its share of the bonds, so a formally empty shell has one too.", "What a shell has below the lowest energy that is counted, as in the 2s bands of N, O and F, is left out, so its count can be short.", "Energies are from the valence-band top, and states are counted down to −12 eV, or −17 for Cs 5p and Bi 6s. A shell may have gaps between its marks, so its centre is a mean and needn't be a level. Weight in a distant band can pull a mark far out, and the centre too.", "The shares of the highest filled and the lowest empty state are means over any states that are degenerate with them. Those within 0.3 eV can differ, since a flatter band nearby can outweigh that state.", "The rest of the states lies in shells that aren't named, such as most elements' outer s, or in no orbital, as between the atoms. Most metals' empty p shells aren't projected on, so their neighbours' counts and shares take in part of that weight.", "The empty d shell of Cs isn't projected on, so the other atoms' shares take in part of that weight.", "These states are calculated without spin–orbit coupling, which would split Bi 6p and Cs 5p.", "The remaining notes are on the crystal's structure and ground state.", "Without spin–orbit coupling, the gap in r²SCAN of a compound of Pb, Bi or Po can be far wider than the real one, as it is in PbTe and Bi₂Te₃.", "With spin–orbit coupling a gap in r²SCAN is usually too narrow, so it needn't be nearer the real one than the gap without."], "structure": {"cell": {"a": 8.901}, "sites": [["Cs", "8c", 0.25, 0.25, 0.25], ["Li", "4a", 0, 0, 0], ["Bi", "4b", 0.5, 0.5, 0.5], ["F", "24e", 0.244, 0, 0]], "relaxed_in": "r²SCAN", "starting_structure": "a calculated one from the Materials Project"}, "values": {"filled_shells": {"Cs 5p": {"electrons_per_atom": 5.9, "centre_eV": -5.79, "lower_mark_eV": -6.1, "upper_mark_eV": -4.2}, "Bi 6s": {"electrons_per_atom": 1.8, "centre_eV": -7.36, "lower_mark_eV": -9.0, "upper_mark_eV": -0.1}, "Bi 6p": {"electrons_per_atom": 1.0, "centre_eV": -3.96, "lower_mark_eV": -5.7, "upper_mark_eV": -3.3}, "F 2p": {"electrons_per_atom": 5.7, "centre_eV": -2.36, "lower_mark_eV": -4.0, "upper_mark_eV": -1.6}}, "shares_within_0.3_eV_of_the_valence_band_top_percent": {"F 2p": 75, "Bi 6s": 23, "the rest": 2}, "shares_within_0.3_eV_of_the_conduction_band_bottom_percent": {"Bi 6p": 69, "F 2p": 13, "the rest": 18}, "shares_of_the_highest_filled_state_percent": {"F 2p": 75, "Bi 6s": 23, "the rest": 1}, "shares_of_the_lowest_empty_state_percent": {"Bi 6p": 72, "F 2p": 13, "the rest": 15}}, "ground_state": {"method": "r²SCAN", "program": "our DFT code", "energy_above_hull_meV_per_atom": 32, "magnetic_order": "none"}, "notes_on_the_results": {"notes": ["The highest energy at which Cs 5p holds most of the states is −5.38 eV, and the next band begins 1.10 eV above that."]}, "run_times": {"this_property": ["Our DFT code, r²SCAN single point with density of states (10 atoms, 5×5×5 k-mesh, 11×11×11 k-mesh for the density of states): 9 s on 16 vCPUs (Intel Xeon)."]}}